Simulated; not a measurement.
{"formula": "Sr3Al3N5", "space_group": "P-1", "property": "lattice thermal conductivity", "of": {"temperature_K": 300}, "method": {"name": "the phonons' Boltzmann equation with three-phonon, four-phonon and isotope scattering, and wave-like tunnelling between branches, on forces from r²SCAN", "program": "The DFT code, phono3py 4.13 and FourPhonon 1.3, with our own scripts for the force constants", "known_error": "In our test of r²SCAN near 300 K on 44 crystals that are bonded in three dimensions, it lay typically 13% above single crystals' measured values and 50% above polycrystals', and one in ten was off by a factor of 2."}, "notes": ["The crystal is taken as perfectly ordered, and any mixing of its elements on one kind of site, as in a solid solution, would usually lower the conductivity, and greatly if their masses differ widely.", "The conductivity is a mean over directions, for the perfect lattice as it is at 0 K, whether or not that survives to this temperature.", "The force constants were fitted to the forces in 142 randomly displaced supercells, with Born charges found by perturbation theory with r²SCAN.", "The strongest bonds set the cubic forces' share, which says little of a loosely held atom.", "The carriers' medians are weighted by the heat that each mode carries, and that of the free path needn't be the product of the other two. These medians follow whichever modes still carry the heat, so more scattering can raise them.", "Branches are counted from the lowest at each wavevector.", "The phonons' mesh has 315 wavevectors, and a listed mode's share of the heat is that of all its equivalent wavevectors together. The modes nearest Γ also stand for the longer waves that the mesh misses, so their shares, and those of the lowest frequencies, depend on the mesh.", "Tunnelling between branches is in the conductivity, and is left out of the shares of the heat and of the medians.", "An element's sites are numbered in the order in which the structure lists them.", "Wavevectors q are in the reciprocal axes of the conventional cell.", "The remaining notes are on the crystal's structure and ground state.", "The gap in r²SCAN is typically 20 to 30% too narrow, by our tests."], "structure": {"cell": {"a": 5.729, "b": 7.249, "c": 8.57, "alpha": 108.91, "beta": 102.72, "gamma": 96.12}, "sites": [["Sr", "2i", 0.1638, 0.1556, 0.2083], ["Sr", "2i", 0.1693, 0.3582, 0.8787], ["Sr", "2i", 0.3115, 0.9229, 0.6085], ["Al", "2i", 0.2006, 0.4615, 0.5758], ["Al", "2i", 0.3891, 0.6144, 0.2912], ["Al", "2i", 0.4104, 0.8178, 0.9735], ["N", "2i", 0.1236, 0.5516, 0.387], ["N", "2i", 0.2706, 0.0194, 0.9111], ["N", "2i", 0.2815, 0.7197, 0.1213], ["N", "2i", 0.3249, 0.225, 0.5317], ["N", "2i", 0.4487, 0.6081, 0.7818]], "relaxed_in": "r²SCAN", "starting_structure": "a calculated one from the Materials Project"}, "values": {"conductivity_W_per_m_K": 5.5, "conductivity_by_axis_W_per_m_K": {"a": 5.6, "b": 5.2, "c": 6.1}, "principal_conductivities_W_per_m_K": [4.8, 5.0, 6.5], "isotopically_pure_conductivity_W_per_m_K": 5.5, "conductivity_in_100_nm_grains_W_per_m_K": 3.1, "conductivity_by_axis_within_one_100_nm_grain_W_per_m_K": {"a": 3.3, "b": 3.0, "c": 3.5}, "frequency_below_which_heat_is_carried_in_100_nm_grains_cm-1": {"50%": 78, "90%": 369}, "percent_of_heat_by_the_lowest_three_branches_in_100_nm_grains": 52, "lattice_thermal_diffusivity_mm2_per_s": 2.6, "isochoric_heat_capacity_MJ_per_m3_K": 2.11, "heat_carriers": {"median_free_path_nm": 95, "median_speed_km_per_s": 3.5, "median_lifetime_ps": 24, "percent_of_heat_capacity_that_carries_half_the_heat": 0.3}, "frequency_below_which_heat_is_carried_cm-1": {"50%": 55, "90%": 274}, "percent_of_heat_by_frequency_cm-1": {"0 to 50": 44, "50 to 100": 34, "100 to 150": 6, "150 to 200": 3, "200 to 250": 2, "250 to 300": 3, "300 to 350": 2, "350 to 400": 2, "over 400": 4}, "percent_of_heat_by_branch": {"1": 23, "2": 25, "3": 24, "4": 3, "5": 3, "6": 1, "7 to 66": 21}, "modes_that_carry_the_most_heat": [{"branch": 3, "at": "q = (0, 0, 1/5)", "equivalent_wavevectors": 2, "frequency_cm-1": 56, "speed_km_per_s": 6.6, "lifetime_ps": 32, "percent_of_heat": 4.3}, {"branch": 3, "at": "q = (0, 1/7, 0)", "equivalent_wavevectors": 2, "frequency_cm-1": 48, "speed_km_per_s": 6.5, "lifetime_ps": 35, "percent_of_heat": 4.0}, {"branch": 2, "at": "q = (1/9, 0, 0)", "equivalent_wavevectors": 2, "frequency_cm-1": 25, "speed_km_per_s": 4.2, "lifetime_ps": 80, "percent_of_heat": 3.7}, {"branch": 3, "at": "q = (0, 1/7, −1/5)", "equivalent_wavevectors": 2, "frequency_cm-1": 60, "speed_km_per_s": 6.3, "lifetime_ps": 27, "percent_of_heat": 3.4}, {"branch": 2, "at": "q = (0, 1/7, 0)", "equivalent_wavevectors": 2, "frequency_cm-1": 31, "speed_km_per_s": 4.4, "lifetime_ps": 58, "percent_of_heat": 3.1}, {"branch": 3, "at": "q = (1/9, 0, 0)", "equivalent_wavevectors": 2, "frequency_cm-1": 44, "speed_km_per_s": 6.1, "lifetime_ps": 32, "percent_of_heat": 3.1}, {"branch": 3, "at": "q = (1/9, 0, −1/5)", "equivalent_wavevectors": 2, "frequency_cm-1": 65, "speed_km_per_s": 6.4, "lifetime_ps": 24, "percent_of_heat": 3.0}, {"branch": 1, "at": "q = (1/9, 0, 0)", "equivalent_wavevectors": 2, "frequency_cm-1": 23, "speed_km_per_s": 3.7, "lifetime_ps": 86, "percent_of_heat": 3.0}], "heat_capacity_weighted_anharmonic_linewidth_percent_of_frequency": 1.3, "cubic_forces_at_classical_thermal_displacements_percent_of_harmonic": 14, "four_phonon_percent_of_heat_carrying_phonons_scattering": 5, "tunnelling_percent_of_conductivity": 7}, "ground_state": {"method": "r²SCAN", "program": "dft", "energy_above_hull_meV_per_atom": 0, "magnetic_order": "none"}, "notes_on_the_results": {"notes": ["The direction of the lowest principal value lies 32° from the normal to b and c.", "The conductivity would be 6% higher without four-phonon scattering, and unchanged in the relaxation-time approximation.", "Our own correction for the longest sound waves, which phono3py's mesh samples poorly, gives 20% of the conductivity.", "The grains' walls are taken to scatter every phonon. The conductivity in grains includes 0.37 W/(m K) of tunnelling, which was calculated again with the walls' scattering added to the modes' widths. The values by axis within one grain include tunnelling.", "Tunnelling isn't calculated again for the mean values without four-phonon scattering and with one isotope of each element, but is held at 0.36 W/(m K).", "By the fitted force constants, the lowest optical mode at Γ is 72 cm⁻¹, with 81% of its kinetic energy on Sr (52% on Sr3 and 15% on Sr2); and the lowest mode of the waves that double the cell, at q = (1/2, 0, 0), is 52 cm⁻¹, with 90% of its kinetic energy on Sr (51% on Sr3 and 32% on Sr1). A mode can be low because its atoms are heavy, so these shares needn't show which atom is held most loosely.", "A separate calculation of its harmonic spectrum, by frozen waves, found no imaginary mode at its own wavevectors."]}, "run_times": {"this_property": ["Drawing of randomly displaced supercells: 5 s on 4 vCPUs (AMD EPYC).", "r²SCAN single point, 120 runs: from 7 s (66 atoms, 6 k-points) to 24 s (110 atoms, 6 k-points) on 16 vCPUs (AMD EPYC), summing to 25 min.", "r²SCAN single point, 26 runs: from 18 s to 37 s (both of those: 66 atoms, 4 k-points) on 4 vCPUs (AMD EPYC), summing to 10 min.", "r²SCAN DFPT permittivity and Born charges with their ground state (22 atoms, 54 k-points, further k-points of its own for the field's response): 31 s on 16 vCPUs (AMD EPYC).", "phono3py and FourPhonon, phonon Boltzmann transport with three-phonon scattering and randomly sampled four-phonon processes, after a fit of force constants to given forces (22 atoms, 315 three-phonon q-points): 15 min on 16 vCPUs (AMD EPYC).", "Together these used 12 vCPU-hours."]}}